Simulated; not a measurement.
{"fragment": "N", "formula": "N", "face": "Ni(111)", "about": "Part of a network of reactions for the thermal atomic layer deposition of Ni on itself. The slab was cut from the crystal at rev-vdW-DF2's lattice (a = 3.497 Å), and is 6.1 Å thick, with its lowest 50% of atoms held. It's a magnet in rev-vdW-DF2, with up to 0.7 μB on an atom, and the learned potentials that proposed its structures take no spin. In rev-vdW-DF2's tests of this slab with Cl, CO and an adatom, a finer k-mesh than the energies' moved an energy of adsorption by up to 0.01 eV (0.8%), a wider cell (where the site was the same) by 0.007 eV (0.4%), and more held layers by 0.01 eV (0.6%), where the percentages are of those energies' mean size. r²SCAN+rVV10 makes the clean slab a stronger magnet than rev-vdW-DF2 does (0.81 μB an atom against 0.65), and can stand apart on it: counted from CH₄ and H₂, it puts a C atom 0.48 eV higher, against at most 0.13 on the pure metals without spin.", "method": "Plane-wave PAW DFT. rev-vdW-DF2 made the structures and vibrations, from starts that learned potentials proposed, and r²SCAN+rVV10, optB88-vdW and RPBE are single points on those structures. optB88-vdW is close kin to rev-vdW-DF2, so their agreement shows little, and RPBE has no dispersion, so it binds large fragments too weakly. A star marks what is adsorbed. Each fragment is alone in its cell on a clean face, where a film that grows is crowded and rough. Energies are electronic, with no zero-point energy unless they say so. The slab is Ni64, with its lowest 32 atoms held, in a cell of 0.85 nm² by 20 Å, with a dipole correction. Its k-mesh is 2×2 shifted for structures and 3×3 shifted for energies, which are extrapolated from a Gaussian smearing of 0.2 eV. Each energy had a search for lower electronic states. rev-vdW-DF2's also tested for a magnet, and the other methods have spin only where it found one. Free molecules and solids were relaxed in rev-vdW-DF2 too, in cells and meshes of their own, and each method has one cutoff for them and the slab. Atoms count as bonded within 1.22 times the sum of their covalent radii plus 0.1 Å, and hollows of different stacking aren't told apart. Wavenumbers are with the slab held still, so by the reduced mass the stretch of a bond to one of its atoms is too low, by up to about half where that atom is much the lighter.", "search": "The learned potential PET-MAD relaxed 32 starts, which were made by docking it at random sites. Another learned potential relaxed 48 more starts. DFT relaxed 2 of the proposed structures.", "known_errors": ["Against 9 binding energies of H, O and small molecules on Ru, Rh and Ir, derived from measurements, the mean absolute error was 0.33 eV (29% of the mean size) in rev-vdW-DF2, 0.49 (43%) in r²SCAN+rVV10, 0.33 (29%) in optB88-vdW and 0.29 (25%) in RPBE. In rev-vdW-DF2, all of them were too strong. RPBE's error is mostly that of NH₃ and two alkanes, which it binds too weakly or not at all. In rev-vdW-DF2, 7 differences between them of over 0.2 eV (0.61 on average) were 25% off, and 100% had the right sign. So rev-vdW-DF2 missed our pass mark (0.2 eV and 25%, with differences under 50% off and 85% right in sign). Trends between faces are barely tested. No measured case had a halogen, a precursor or a large ligand, or was on Mo or a compound.", "A random 75 early fragments were searched again, about three times as hard and from another seed. In rev-vdW-DF2 that found a state over 0.1 eV lower (3% of a mean formation energy) in 6 of them, by at most 0.8 eV. The larger ones among them had had about 50 to 65 starts on PET-MAD, where later ones have 112."], "formation_energy_eV": {"reaction": "NH3(g) → N* + 1.5 H2(g)", "rev-vdW-DF2": 0.58, "r²SCAN+rVV10": 0.75, "optB88-vdW": 0.55, "RPBE": 1.01, "range": "0.46 eV, 64% of their mean size (0.20 eV without RPBE)", "signs": "agree"}, "in_rev-vdW-DF2": {"bonded": "N to 3 Ni", "bonds_to_the_slab_Å": {"N1–Ni(s)": [1.75, 1.75, 1.75]}, "bader_charge_e": -0.77, "work_function_eV": {"clean": 5.33, "with_it": 5.48}, "d_band_centre_of_the_bonded_atoms_when_clean_eV": -1.46, "moment_of_the_cell_μB": {"clean": 41.45, "with_it": 39.62}, "largest_move_of_a_slab_atom_Å": 0.12, "wavenumbers_cm-1": "512 523 551", "poses_and_their_eV_above_it_on_the_structures_mesh": [["N to 3 Ni", 0.0], ["N to 3 Ni", 0.04]], "structure_Å": "N1 0.00 0.00 1.07; Ni(s) -1.27 0.74 0.12; Ni(s) -0.01 -1.46 0.11; Ni(s) 1.26 0.74 0.11"}, "run_times": ["a search for a fragment's poses with the learned potential PET-MAD (65 atoms): 77 s on 16 vCPUs (Intel Xeon).", "relaxations with a learned potential, and not DFT (65 atoms): 3 s on one shared H100.", "rev-vdW-DF2 relaxation of a slab, 3 runs (64 to 65 atoms): 78 to 216 s each on 16 vCPUs (AMD EPYC, Intel Xeon).", "rev-vdW-DF2 single point on a slab, with a search for lower electronic states, 3 runs (64 to 65 atoms): 79 to 169 s each on 16 vCPUs (AMD EPYC).", "r²SCAN+rVV10 single point on a slab, with a search for lower electronic states, 2 runs (64 to 65 atoms): 303 to 412 s each on 16 vCPUs (AMD EPYC).", "optB88-vdW single point on a slab, with a search for lower electronic states, 2 runs (64 to 65 atoms): 118 to 140 s each on 16 vCPUs (AMD EPYC).", "RPBE single point on a slab, with a search for lower electronic states, 2 runs (64 to 65 atoms): 106 to 141 s each on 16 vCPUs (AMD EPYC, Intel Xeon).", "rev-vdW-DF2 force constants of an adsorbate by finite differences in the DFT code (65 atoms): 148 s on 16 vCPUs (AMD EPYC)."]}